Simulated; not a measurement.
{"formula": "FeCl3", "space_group": "R-3", "property": "lattice thermal conductivity", "of": {"temperature_K": 600}, "method": {"name": "the phonons' Boltzmann equation with three-phonon, four-phonon and isotope scattering but none by spins, and wave-like tunnelling between branches, on forces from r²SCAN+U+rVV10", "program": "The DFT code, phono3py 4.13 and FourPhonon 1.3, with our own scripts for the force constants", "known_error": "In our test of r²SCAN+rVV10 near 300 K on 14 crystals of layers or chains, and none of molecules, it was typically a factor of 1.4 from the measured value, and mostly too high. None of those was a metal or a magnet, or held hydrogen."}, "notes": ["The conductivity is a mean over directions, for the perfect lattice as it is at 0 K, whether or not that survives to this temperature.", "The force constants were fitted to the forces in 84 randomly displaced supercells, with Born charges found by perturbation theory with PBEsol+U, on the crystal as relaxed in that, with a U of 3.5 eV on Fe.", "The forces are those of the antiferromagnetic state that was calculated, at 0 K. Heat that the spins carry is left out, and so is their scattering of phonons. That scattering would lower the lattice's part, above all where the spins are disordered. In our test at 300 K, MnF₂, MnO and MnTe, and NiO and Fe₂O₃ with a U, came out at 0.7 to 1.4 times their measured conductivities, but Cr₂O₃ at 3.4 times.", "The strongest bonds set the cubic forces' share, which says little of a loosely held atom.", "The carriers' medians are weighted by the heat that each mode carries, and that of the free path needn't be the product of the other two. These medians follow whichever modes still carry the heat, so more scattering can raise them.", "Branches are counted from the lowest at each wavevector.", "The phonons' mesh has 1,089 wavevectors, and a listed mode's share of the heat is that of all its equivalent wavevectors together. The modes nearest Γ also stand for the longer waves that the mesh misses, so their shares, and those of the lowest frequencies, depend on the mesh. The four-phonon rates are sampled at random, so the lifetime and share of a mode that is scattered mostly that way can be far off.", "Tunnelling between branches is in the conductivity, and is left out of the shares of the heat and of the medians.", "The heat capacity and the diffusivity too are the vibrations' alone.", "Wavevectors q are in the reciprocal axes of the conventional cell.", "The remaining notes are on the crystal's structure and ground state.", "In our tests on five chlorides and bromides, the gap in r²SCAN with a U was up to 1.5 eV too narrow.", "r²SCAN+U+rVV10 can choose the wrong magnetic order, or give one to a crystal that really has none."], "caution": "Some of these results are doubtful; see the notes after them.", "structure": {"cell": {"a": 6.071, "c": 17.353}, "sites": [["Fe", "6c", 0, 0, 0.1665], ["Cl", "18f", 0.0006, 0.3556, 0.4212]], "relaxed_in": "r²SCAN+U+rVV10 (U = 2.5 eV on Fe)", "starting_structure": "a measured one from the Crystallography Open Database"}, "values": {"conductivity_W_per_m_K": 1.6, "conductivity_by_axis_W_per_m_K": {"a": 2.2, "b": 2.2, "c": null}, "isotopically_pure_conductivity_W_per_m_K": 1.6, "conductivity_in_100_nm_grains_W_per_m_K": 1.4, "frequency_below_which_heat_is_carried_in_100_nm_grains_cm-1": {"50%": 53, "90%": 139}, "percent_of_heat_by_the_lowest_three_branches_in_100_nm_grains": 78, "lattice_thermal_diffusivity_mm2_per_s": 0.92, "isochoric_heat_capacity_MJ_per_m3_K": 1.76, "heat_carriers": {"median_free_path_nm": 9.0, "median_speed_km_per_s": 2.3, "median_lifetime_ps": 3.4, "percent_of_heat_capacity_that_carries_half_the_heat": 1.8}, "frequency_below_which_heat_is_carried_cm-1": {"50%": 49, "90%": 133}, "percent_of_heat_by_frequency_cm-1": {"0 to 20": 10, "20 to 40": 30, "40 to 60": 22, "60 to 80": 15, "80 to 100": 9, "100 to 120": 2, "120 to 140": 3, "140 to 160": 4, "over 160": 5}, "percent_of_heat_by_branch": {"1": 17, "2": 26, "3": 38, "4": 5, "5": 1, "6": 1, "7 to 24": 12}, "modes_that_carry_the_most_heat": [{"branch": 3, "at": "q = (1/11, 0, 0)", "equivalent_wavevectors": 6, "frequency_cm-1": 26, "speed_km_per_s": 4.4, "lifetime_ps": 25, "percent_of_heat": 7.5}, {"branch": 2, "at": "q = (1/11, 0, 0)", "equivalent_wavevectors": 6, "frequency_cm-1": 15, "speed_km_per_s": 2.5, "lifetime_ps": 37, "percent_of_heat": 3.7}, {"branch": 3, "at": "q = (1/11, 0, 1/3)", "equivalent_wavevectors": 6, "frequency_cm-1": 28, "speed_km_per_s": 4.0, "lifetime_ps": 11, "percent_of_heat": 2.6}, {"branch": 3, "at": "q = (0, 1/11, 1/3)", "equivalent_wavevectors": 6, "frequency_cm-1": 28, "speed_km_per_s": 4.0, "lifetime_ps": 9.5, "percent_of_heat": 2.2}, {"branch": 3, "at": "q = (1/11, 1/11, 0)", "equivalent_wavevectors": 6, "frequency_cm-1": 44, "speed_km_per_s": 4.1, "lifetime_ps": 7.7, "percent_of_heat": 1.6}, {"branch": 2, "at": "q = (1/11, 1/11, 0)", "equivalent_wavevectors": 6, "frequency_cm-1": 26, "speed_km_per_s": 2.5, "lifetime_ps": 16, "percent_of_heat": 1.3}, {"branch": 3, "at": "q = (2/11, −1/11, 1/3)", "equivalent_wavevectors": 6, "frequency_cm-1": 44, "speed_km_per_s": 3.9, "lifetime_ps": 6.8, "percent_of_heat": 1.2}, {"branch": 1, "at": "q = (1/11, 0, 1/3)", "equivalent_wavevectors": 6, "frequency_cm-1": 17, "speed_km_per_s": 2.3, "lifetime_ps": 15, "percent_of_heat": 1.1}], "heat_capacity_weighted_anharmonic_linewidth_percent_of_frequency": 6.5, "cubic_forces_at_classical_thermal_displacements_percent_of_harmonic": 26, "four_phonon_percent_of_heat_carrying_phonons_scattering": 19, "tunnelling_percent_of_conductivity": 15}, "ground_state": {"method": "r²SCAN+U+rVV10", "program": "dft", "energy_above_hull_meV_per_atom": 0, "magnetic_order": "antiferromagnetic"}, "notes_on_the_results": {"notes": ["The lowest value by direction isn't settled, since much of it is tunnelling between modes, which this method overestimates across weakly bound layers or chains. So only the highest counts as a value.", "The conductivity would be 22% higher without four-phonon scattering, and 4% lower in the relaxation-time approximation.", "Our own correction for the longest sound waves, which phono3py's mesh samples poorly, gives 8% of the conductivity.", "The grains' walls are taken to scatter every phonon. The conductivity in grains includes 0.24 W/(m K) of tunnelling, which was calculated again with the walls' scattering added to the modes' widths.", "Tunnelling isn't calculated again for the mean values without four-phonon scattering and with one isotope of each element, but is held at 0.24 W/(m K).", "By the fitted force constants, the lowest optical mode at Γ is 101 cm⁻¹, with 100% of its kinetic energy on Cl; and the lowest mode of the waves that double the cell, at q = (0, 0, 3/2), is 27 cm⁻¹, moving the atoms mostly perpendicular to c, with 63% of its kinetic energy on Cl and 37% on Fe. Under 40 cm⁻¹ the fit can be off by tens of cm⁻¹, and can hide a weak instability. A mode can be low because its atoms are heavy, so these shares needn't show which atom is held most loosely.", "At 600 K its phonons are strongly damped. Heat then also shifts their frequencies, which is left out, and can change the value by a third or more.", "A separate calculation of its harmonic spectrum, by frozen waves, found no imaginary mode at its own wavevectors."]}, "run_times": {"this_property": ["Drawing of randomly displaced supercells: 1 s on 4 vCPUs (Intel Xeon).", "r²SCAN+U+rVV10 single point, 88 runs (spin-polarised): from 7 s (48 atoms, 2 k-points) to 45 s (80 atoms, 6 k-points) on 16 vCPUs (AMD EPYC), summing to 26 min.", "PBEsol+U single point (16 atoms, 32 k-points, spin-polarised): 13 s on 4 vCPUs (AMD EPYC).", "PBEsol+U relaxation, 3 runs (16 atoms, spin-polarised): from 6 s (32 k-points, 2 steps) to 11 s (100 k-points, 2 steps) on 16 vCPUs (AMD EPYC), summing to 28 s.", "PBEsol+U single point with band energies, 3 runs (16 atoms, 100 k-points, spin-polarised): from 9 s (bands at 15 k-points) to 15 s (bands at 50 k-points) on 16 vCPUs (AMD EPYC), summing to 38 s.", "PBEsol+U DFPT permittivity and Born charges with their ground state (16 atoms, 49 k-points, further k-points of its own for the field's response, spin-polarised): 30 s on 16 vCPUs (AMD EPYC).", "phono3py and FourPhonon, phonon Boltzmann transport with three-phonon scattering and randomly sampled four-phonon processes, after a fit of force constants to given forces (8 atoms, 1,089 three-phonon q-points): 2.1 min on 16 vCPUs (AMD EPYC).", "Together these used 8.0 vCPU-hours."]}}